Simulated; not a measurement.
{"material": "amorphous Si₄₉C₄₀H₁₁ at 2.428 g/cm³", "nominal_atomic_percent": {"C": 40.0, "H": 11.0, "Si": 49.0}, "how_its_cells_were_made": "Learned potentials (NEPs) cooled 6 melts of about 109 atoms (starting temperature 3400 to 3800 K) at 32 to 130 K/ps, at the stated density. Of several coolings of each, the amorphous one of lowest energy was annealed by the learned potential PET-MAD. The amorphous ones were 6 from the NEP fitted to PBEsol. VASP, in r²SCAN+rVV10 without spin, then relaxed each glass's atoms at 0 K. Springs hindered gas molecules from forming while it was hot. The density is an input. So fast a quench leaves far more dangling bonds than a real film has, and the composition may really crystallise or unmix.", "cell": "Number 6 of 6. One cell's values scatter about the glass's.", "atoms_in_the_cell": {"C": 44, "H": 12, "Si": 54}, "structure": {"method": "A learned potential's quench, last relaxed in r²SCAN+rVV10 by our DFT code.", "cubic_cell_side_angstrom": 11.205, "positions_angstrom": {"C": [[3.78, 8.14, 9.27], [10.85, 10.94, 10.71], [8.19, 10.86, 9.15], [5.51, 10.17, 10.85], [9.87, 6.85, 1.02], [0.54, 4.14, 1.45], [5.91, 9.24, 2.36], [3.69, 0.14, 3.85], [2.54, 10.85, 9.47], [1.19, 1.45, 7.4], [8.42, 9.2, 0.69], [5.38, 10.66, 7.86], [0.97, 7.87, 5.01], [6.83, 2.45, 8.0], [2.62, 9.76, 6.66], [6.54, 1.23, 5.43], [1.0, 8.22, 10.52], [10.89, 5.17, 3.91], [11.08, 5.21, 9.73], [1.71, 2.72, 4.52], [9.76, 2.52, 9.3], [8.13, 5.3, 8.6], [3.85, 6.99, 6.48], [1.13, 1.16, 1.99], [1.44, 2.37, 10.43], [6.57, 8.18, 8.38], [9.58, 8.05, 9.34], [9.78, 8.33, 3.83], [5.04, 5.23, 8.24], [8.2, 9.86, 6.27], [9.33, 1.29, 6.85], [5.46, 9.15, 5.38], [8.35, 4.11, 5.69], [3.22, 9.38, 0.96], [11.04, 9.91, 7.78], [1.54, 6.82, 2.02], [2.61, 5.46, 10.34], [9.54, 7.02, 6.33], [1.1, 7.07, 7.85], [11.11, 3.92, 6.7], [3.42, 8.56, 3.88], [0.3, 9.37, 2.09], [0.41, 11.12, 4.82], [2.45, 4.29, 7.5]], "H": [[7.19, 0.39, 1.38], [3.33, 2.74, 1.29], [5.87, 1.48, 2.75], [4.53, 2.76, 4.28], [8.79, 4.37, 11.05], [6.39, 3.99, 10.25], [9.84, 0.23, 1.95], [5.98, 4.79, 3.24], [4.44, 4.37, 5.51], [4.32, 1.83, 6.84], [3.6, 2.05, 8.85], [9.81, 2.47, 2.54]], "Si": [[10.66, 6.84, 4.78], [5.63, 1.18, 7.13], [2.11, 7.35, 3.7], [0.76, 5.19, 7.9], [10.84, 1.68, 10.6], [1.79, 1.02, 3.8], [2.44, 1.68, 0.73], [2.18, 7.17, 9.55], [1.58, 8.44, 1.09], [6.82, 10.19, 1.05], [3.72, 9.93, 5.13], [11.05, 5.74, 2.04], [1.21, 4.32, 10.84], [1.57, 3.03, 6.33], [7.84, 11.14, 4.86], [7.7, 2.52, 6.28], [8.55, 8.34, 5.2], [2.92, 5.53, 2.58], [6.54, 4.21, 8.77], [10.71, 7.04, 10.48], [6.71, 9.26, 4.01], [0.82, 9.96, 9.63], [10.95, 2.49, 1.59], [4.53, 8.52, 11.03], [5.12, 6.0, 3.13], [3.44, 4.67, 9.02], [10.09, 3.81, 5.07], [9.27, 10.65, 7.52], [6.46, 9.39, 6.88], [2.12, 7.89, 6.51], [9.81, 8.51, 1.95], [7.92, 7.14, 9.25], [9.98, 1.12, 4.96], [6.42, 10.08, 9.25], [4.93, 7.18, 8.16], [10.68, 2.33, 7.63], [3.57, 10.9, 11.1], [0.16, 9.36, 4.01], [3.94, 5.15, 6.66], [4.07, 9.72, 2.62], [8.67, 5.43, 6.83], [9.43, 4.35, 9.71], [1.35, 4.13, 3.41], [5.15, 1.44, 4.06], [2.21, 1.46, 8.99], [11.17, 11.01, 1.4], [1.04, 10.87, 6.63], [8.01, 7.31, 0.45], [5.9, 7.48, 1.51], [10.61, 8.01, 7.75], [8.3, 1.51, 8.7], [9.28, 9.83, 10.33], [4.64, 7.55, 4.87], [3.61, 9.9, 8.26]]}}, "density": {"method": "It's an input.", "g_per_cm3": 2.43}, "pressure": {"method": "The static pressure at that density, in r²SCAN+rVV10 by our DFT code.", "known_error": "It was within 1.5 GPa of VASP's in 19 films. It depends on the quench, and isn't a prediction of a deposited film's stress.", "gpa": -6.3}, "thermal_conductivity": {"method": "Calculated by the harmonic theory of Allen and Feldman, in r²SCAN+rVV10 without spin, by our plane-wave PAW DFT code. That relaxed the cell's atoms again at its volume, to 0.003 eV/Å, and found its force constants by perturbation theory, at 500 eV and the k-point (¼, ¼, ¼). They were interpolated to 4×4×4 wavevectors, with the long-ranged forces of the Born charges. A mode's diffusivity sums its couplings to the others by the heat flux, and we gave that sum's delta function a Gaussian's standard deviation of 1.6 meV, which is four spacings of the lower half of the modes. The modes have Bose–Einstein statistics, and the structure is frozen at every temperature. Anharmonicity, the long free paths of sound waves, any electrons' heat and a film's interfaces are left out.", "known_error": "It failed its check, and can read far too low. For 17 films of silicon nitride, silicon and carbon at room temperature, it gave a median 0.7 of the measured value, and 0.4 to 1.0 for eight in ten. It told them apart no better than one constant does. Hydrogenated silicon came out at a third of the measured value, and a bulk diamond-like carbon at under a tenth. Three carbon films read 0.8 to 1.5 at room temperature, and 0.4 to 0.9 at 100 K.", "cautions": ["Some of these results are doubtful; see the notes after them."], "at_300_k_w_per_m_k": 1.05, "along_x_y_and_z_at_300_k_w_per_m_k": [1.01, 1.05, 1.08], "by_temperature_w_per_m_k": {"100 K": 0.425, "150 K": 0.667, "200 K": 0.839, "250 K": 0.961, "300 K": 1.05, "400 K": 1.16, "500 K": 1.22, "600 K": 1.26}, "notes_on_the_results": {"cautions": ["In this cell, halving or doubling the Gaussian changes the value at 100 K by 21%."]}}, "dielectric_response": {"method": "Perturbation theory in r²SCAN+rVV10 by our DFT code, on a shifted 2×2×2 mesh, with the ions' part from the harmonic modes at Γ. One soft mode can dominate that part in a cell.", "known_error": "These weren't checked against measurements, and defect levels in a quenched cell's gap can inflate them. In 16 cells the electronic constant was a median 7% above that of a method in VASP, and the static one 11%.", "electronic_dielectric_constant": 6.91, "static_dielectric_constant": 10.2, "mean_born_charges_e": {"C": -2.65, "H": -0.54, "Si": 2.28}}, "run_times": ["r²SCAN+rVV10 relaxation, perturbation theory with a field and Allen–Feldman sums in our DFT code (110 atoms): 728 s on 16 vCPUs (AMD EPYC)."]}